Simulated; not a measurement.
{"formula": "LuFe2O4", "space_group": "R-3m", "property": "formation and cohesive energy", "units": {"formation energy": "eV per atom", "cohesive energy": "eV per atom"}, "notes": ["These energies are for 0 K, without zero-point motion, and without spin–orbit coupling unless their method names it.", "The starting structure is a calculated one from the Materials Project, with 7 atoms in the primitive cell.", "The ground states with a U are in r²SCAN+U (U = 2.5 eV on Fe) and PBE+U (U = 3.5 eV on Fe).", "Each ground state has the lowest of a few collinear magnetic orders, which needn't be the real crystal's.", "A method without structure_from relaxed the crystal itself. Its time sums all of its runs on this crystal, with any search of magnetic orders. A method with structure_from starts from that ground state, whose runs its time leaves out, and so does one with relaxed_again_from, which then relaxes the crystal by its own method. Runs on elements and free atoms, which many crystals share, are mostly left out too. Machines differ, so like runs' times can differ severalfold. K-points are counted before symmetry."], "notes_on_several_methods": [{"methods": ["LDA", "BLYP", "PBE", "PBEsol", "revPBE", "RPBE", "BEEF-vdW", "optB88-vdW", "PBE+D3", "rev-vdW-DF2", "revPBE+D3", "rVV10", "vdW-DF-cx", "vdW-DF2", "vdW-DF3-opt2", "r²SCAN in VASP 6.6.1", "r²SCAN+rVV10"], "note": "The ground state's runs didn't search the filling of the open d or f shell, so a state of lower energy, perhaps with a gap, may have been missed."}], "caution": "Some of these results are doubtful; see the notes after them.", "calculated": {"the local density approximation": [{"method": "LDA", "program": "our DFT code", "notes": ["Its PAW files were made for PBE, and in tests two programs' LDA formation energies typically differed by 0.01 eV per atom, and by 0.02 in oxides."], "values": {"formation energy": -2.167}, "magnetic_order": "antiferromagnetic", "vCPU_hours": 1.6, "longest_run": "Our DFT code, LDA relaxation (28 atoms, 144 k-points, spin-polarised, 2 steps): 29 s on 16 vCPUs (Intel Xeon)"}], "GGAs": [{"method": "BLYP", "program": "our DFT code", "values": {"formation energy": -2.15}, "magnetic_order": "antiferromagnetic, undecided", "vCPU_hours": 0.79, "longest_run": "Our DFT code, BLYP single point with band energies (14 atoms, 576 k-points, bands at 351 k-points, spin-polarised): 27 s on 16 vCPUs (AMD EPYC)"}, {"method": "PBE", "program": "our DFT code", "values": {"formation energy": -1.987}, "magnetic_order": "antiferromagnetic", "vCPU_hours": 0.71, "longest_run": "Our DFT code, PBE relaxation (28 atoms, 60 k-points, spin-polarised, 6 steps): 24 s on 16 vCPUs (Intel Xeon)"}, {"method": "PBEsol", "program": "our DFT code", "notes": ["Its formation energy is from hcp Lu (space group P6_3/mmc), hcp Fe (space group P6_3/mmc, antiferromagnetic in PBEsol, unlike the real metal; PBEsol puts this form 37 meV per atom lower than bcc Fe) and O₂ molecules."], "values": {"formation energy": -2.011}, "magnetic_order": "antiferromagnetic, undecided", "vCPU_hours": 0.99, "longest_run": "Our DFT code, PBEsol single point with band energies (14 atoms, 784 k-points, bands at 362 k-points, spin-polarised): 36 s on 16 vCPUs (Intel Xeon)"}, {"method": "revPBE", "program": "our DFT code", "values": {"formation energy": -1.875}, "magnetic_order": "antiferromagnetic, undecided", "vCPU_hours": 0.69, "longest_run": "Our DFT code, revPBE single point with band energies (14 atoms, 576 k-points, bands at 351 k-points, spin-polarised): 22 s on 16 vCPUs (AMD EPYC)"}, {"method": "RPBE", "program": "our DFT code", "values": {"formation energy": -1.874}, "magnetic_order": "antiferromagnetic", "vCPU_hours": 0.78, "longest_run": "Our DFT code, RPBE single point (28 atoms, 288 k-points, spin-polarised): 30 s on 16 vCPUs (AMD EPYC)"}], "GGAs with dispersion forces": [{"method": "BEEF-vdW", "program": "VASP 6.6.1", "values": {"formation energy": -2.055}, "magnetic_order": "antiferromagnetic, undecided"}, {"method": "optB88-vdW", "program": "VASP 6.6.1", "values": {"formation energy": -2.238}, "magnetic_order": "antiferromagnetic, undecided"}, {"method": "PBE+D3", "program": "our DFT code", "caution": "Some of these results are doubtful; see the notes after them.", "values": {"formation energy": -2.014}, "magnetic_order": "antiferromagnetic, undecided", "vCPU_hours": 0.84, "longest_run": "Our DFT code, PBE+D3 single point with band energies (14 atoms, 784 k-points, bands at 362 k-points, spin-polarised): 39 s on 16 vCPUs (Intel Xeon)"}, {"method": "rev-vdW-DF2", "program": "VASP 6.6.1", "values": {"formation energy": -2.132}, "magnetic_order": "antiferromagnetic, undecided"}, {"method": "revPBE+D3", "program": "our DFT code", "caution": "Some of these results are doubtful; see the notes after them.", "values": {"formation energy": -1.932}, "magnetic_order": "antiferromagnetic, undecided", "vCPU_hours": 1.2, "longest_run": "Our DFT code, revPBE+D3 relaxation (28 atoms, 60 k-points, spin-polarised, 6 steps): 96 s on 16 vCPUs (AMD EPYC)"}, {"method": "rVV10", "program": "VASP 6.6.1", "values": {"formation energy": -2.16}, "magnetic_order": "antiferromagnetic"}, {"method": "vdW-DF-cx", "program": "VASP 6.6.1", "values": {"formation energy": -2.081}, "magnetic_order": "antiferromagnetic, undecided"}, {"method": "vdW-DF2", "program": "VASP 6.6.1", "values": {"formation energy": -2.328}, "magnetic_order": "antiferromagnetic, undecided"}, {"method": "vdW-DF3-opt2", "program": "VASP 6.6.1", "values": {"formation energy": -2.159}, "magnetic_order": "antiferromagnetic, undecided"}], "meta-GGAs": [{"method": "LAK", "program": "VASP 6.6.1", "values": {"formation energy": -2.443}, "magnetic_order": "antiferromagnetic, undecided", "notes_on_the_results": {"notes": ["Its formation energy is from hcp Lu (space group P6_3/mmc, ferromagnetic in LAK, unlike the real metal), ferromagnetic bcc Fe (space group Im-3m) and O₂ molecules."]}}, {"method": "MS2", "program": "VASP 6.6.1", "values": {"formation energy": -2.075}, "magnetic_order": "antiferromagnetic, undecided"}, {"method": "r²SCAN", "program": "our DFT code", "values": {"formation energy": -2.355, "cohesive energy": 5.93}, "magnetic_order": "antiferromagnetic, undecided", "vCPU_hours": 1.9, "longest_run": "Our DFT code, r²SCAN single point with band energies (28 atoms, 392 k-points, bands at 150 k-points, spin-polarised): 68 s on 16 vCPUs (AMD EPYC)", "notes_on_the_results": {"notes": ["Its formation energy is from hcp Lu (space group P6_3/mmc, ferromagnetic in r²SCAN, unlike the real metal; the moments lower it by about 25 meV per atom), ferromagnetic bcc Fe (space group Im-3m) and O₂ molecules."]}}, {"method": "r²SCAN", "program": "VASP 6.6.1", "values": {"formation energy": -2.354, "cohesive energy": 5.91}, "magnetic_order": "antiferromagnetic, undecided", "notes_on_the_results": {"notes": ["Its formation energy is from hcp Lu (space group P6_3/mmc, ferromagnetic in r²SCAN, unlike the real metal; the moments lower it by about 25 meV per atom), ferromagnetic bcc Fe (space group Im-3m) and O₂ molecules."]}}, {"method": "r²SCAN+D3", "program": "our DFT code", "caution": "Some of these results are doubtful; see the notes after them.", "values": {"formation energy": -2.373}, "magnetic_order": "antiferromagnetic, undecided", "vCPU_hours": 2.0, "longest_run": "Our DFT code, r²SCAN+D3 single point with band energies (28 atoms, 392 k-points, bands at 60 k-points, spin-polarised): 79 s on 16 vCPUs (AMD EPYC)", "notes_on_the_results": {"notes": ["Its formation energy is from hcp Lu (space group P6_3/mmc, ferromagnetic in r²SCAN+D3, unlike the real metal; the moments lower it by about 25 meV per atom), ferromagnetic bcc Fe (space group Im-3m) and O₂ molecules."]}}, {"method": "r²SCAN+D4", "program": "our DFT code", "values": {"formation energy": -2.407}, "magnetic_order": "antiferromagnetic", "vCPU_hours": 1.7, "longest_run": "Our DFT code, r²SCAN+D4 single point with band energies (28 atoms, 392 k-points, bands at 150 k-points, spin-polarised): 69 s on 16 vCPUs (AMD EPYC)", "notes_on_the_results": {"notes": ["Its formation energy is from hcp Lu (space group P6_3/mmc, ferromagnetic in r²SCAN+D4, unlike the real metal; the moments lower it by about 25 meV per atom), ferromagnetic bcc Fe (space group Im-3m) and O₂ molecules."]}}, {"method": "r²SCAN+rVV10", "program": "our DFT code", "values": {"formation energy": -2.395, "cohesive energy": 6.08}, "magnetic_order": "antiferromagnetic, undecided", "vCPU_hours": 1.3, "longest_run": "Our DFT code, r²SCAN+rVV10 single point (28 atoms, 392 k-points, spin-polarised): 49 s on 16 vCPUs (AMD EPYC)", "notes_on_the_results": {"notes": ["Its formation energy is from hcp Lu (space group P6_3/mmc, ferromagnetic in r²SCAN+rVV10, unlike the real metal; the moments lower it by about 25 meV per atom), ferromagnetic bcc Fe (space group Im-3m) and O₂ molecules."]}}], "functionals with a Hubbard U": [{"method": "PBE+U", "program": "our DFT code", "is_fitted_to_such_measurements": true, "notes": ["The reference energies of O₂, F₂, Cl₂ and each metal with a U, and most values of U, were fitted to measured formation enthalpies, which may have included this crystal's."], "values": {"formation energy": -2.392}, "magnetic_order": "antiferromagnetic", "vCPU_hours": 6.8, "longest_run": "Our DFT code, PBE+U relaxation (28 atoms, 120 k-points, spin-polarised, 16 steps): 4.9 min on 16 vCPUs (AMD EPYC)", "notes_on_the_results": {"notes": ["Its relaxed structure has space group P-1."]}}, {"method": "r²SCAN+U", "program": "our DFT code", "is_fitted_to_such_measurements": true, "notes": ["The reference energies of O₂, F₂, Cl₂ and each metal with a U, and most values of U, were fitted to measured formation enthalpies, which may have included this crystal's."], "values": {"formation energy": -2.412}, "magnetic_order": "antiferromagnetic", "vCPU_hours": 10, "longest_run": "Our DFT code, r²SCAN+U relaxation (14 atoms, 240 k-points, spin-polarised, 10 steps): 7.7 min on 16 vCPUs (AMD EPYC)", "notes_on_the_results": {"notes": ["Its relaxed structure has space group P2_1/m, to within 0.1 Å.", "Its formation energy is from hcp Lu (space group P6_3/mmc, ferromagnetic in r²SCAN, unlike the real metal; the moments lower it by about 25 meV per atom), Fe's fitted energy and O₂'s fitted energy."]}}], "hybrid functionals": [{"method": "B3LYP", "program": "our DFT code", "values": {"formation energy": -2.482}, "magnetic_order": "antiferromagnetic, undecided", "vCPU_hours": 13, "longest_run": "Our DFT code, B3LYP single point (28 atoms, 32 k-points, spin-polarised): 9.2 min on 32 vCPUs (Intel Xeon)", "notes_on_the_results": {"notes": ["Its formation energy is from hcp Lu (space group P6_3/mmc, ferromagnetic in the lowest state that our search found in B3LYP, unlike the real metal), ferromagnetic bcc Fe (space group Im-3m) and O₂ molecules."]}}, {"method": "HSE06", "program": "our DFT code", "values": {"formation energy": -2.36}, "magnetic_order": "antiferromagnetic, undecided", "vCPU_hours": 11, "longest_run": "Our DFT code, HSE06 relaxation (7 atoms, 128 k-points, spin-polarised, 6 steps): 10 min on 16 vCPUs (AMD EPYC)", "notes_on_the_results": {"notes": ["Its formation energy is from hcp Lu (space group P6_3/mmc, ferromagnetic in the lowest state that our search found in HSE06, unlike the real metal; the moments lower it by about 45 meV per atom), ferromagnetic bcc Fe (space group Im-3m) and O₂ molecules."]}}, {"method": "HSE06+D3", "program": "our DFT code", "caution": "Some of these results are doubtful; see the notes after them.", "values": {"formation energy": -2.433}, "magnetic_order": "antiferromagnetic, undecided", "vCPU_hours": 209, "longest_run": "Our DFT code, HSE06+D3 relaxation, unfinished (7 atoms, 196 k-points, spin-polarised): 5.0 h on 16 vCPUs (AMD EPYC)", "notes_on_the_results": {"notes": ["Its relaxed structure has space group P2/m.", "Its formation energy is from hcp Lu (space group P6_3/mmc, ferromagnetic in the lowest state that our search found in HSE06+D3, unlike the real metal; the moments lower it by about 45 meV per atom), ferromagnetic bcc Fe (space group Im-3m) and O₂ molecules."]}}, {"method": "HSEsol", "program": "our DFT code", "values": {"formation energy": -2.409}, "magnetic_order": "antiferromagnetic, undecided", "vCPU_hours": 44, "longest_run": "Our DFT code, HSEsol relaxation (28 atoms, 32 k-points, spin-polarised, 6 steps): 57 min on 32 vCPUs (Intel Xeon)", "notes_on_the_results": {"notes": ["Its formation energy is from hcp Lu (space group P6_3/mmc, ferromagnetic in the lowest state that our search found in HSEsol, unlike the real metal), ferromagnetic bcc Fe (space group Im-3m) and O₂ molecules."]}}, {"method": "PBE0", "program": "our DFT code", "values": {"formation energy": -2.371}, "magnetic_order": "antiferromagnetic, undecided", "vCPU_hours": 19, "longest_run": "Our DFT code, PBE0 single point (28 atoms, 32 k-points, spin-polarised): 20 min on 32 vCPUs (Intel Xeon)", "notes_on_the_results": {"notes": ["Its formation energy is from hcp Lu (space group P6_3/mmc, ferromagnetic in the lowest state that our search found in PBE0, unlike the real metal), ferromagnetic bcc Fe (space group Im-3m) and O₂ molecules."]}}, {"method": "r²SCAN0", "program": "our DFT code", "values": {"formation energy": -2.604}, "magnetic_order": "antiferromagnetic, undecided", "vCPU_hours": 13, "longest_run": "Our DFT code, r²SCAN0 single point (28 atoms, 32 k-points, spin-polarised): 8.9 min on 32 vCPUs (AMD EPYC)", "notes_on_the_results": {"notes": ["Its relaxed structure has space group C2/m.", "Its formation energy is from hcp Lu (space group P6_3/mmc, ferromagnetic in the lowest state that our search found in r²SCAN0, unlike the real metal), ferromagnetic bcc Fe (space group Im-3m) and O₂ molecules."]}}, {"method": "r²SCANh", "program": "our DFT code", "values": {"formation energy": -2.456}, "magnetic_order": "antiferromagnetic, undecided", "vCPU_hours": 12, "longest_run": "Our DFT code, r²SCANh relaxation (7 atoms, 128 k-points, spin-polarised, 6 steps): 12 min on 16 vCPUs (AMD EPYC)", "notes_on_the_results": {"notes": ["Its formation energy is from hcp Lu (space group P6_3/mmc, ferromagnetic in the lowest state that our search found in r²SCANh, unlike the real metal), ferromagnetic bcc Fe (space group Im-3m) and O₂ molecules."]}}]}, "without_a_value": [{"methods": ["SCAN in VASP"], "why": "Our set-up doesn't run it."}, {"methods": ["AM05 in VASP"], "why": "It ran, and gave no value of this that we count. Its report says: Elemental O couldn't be calculated in AM05, so there is no formation energy."}, {"methods": ["optB86b-vdW in VASP"], "why": "It ran, and gave no value of this that we count. Its report says: Elemental Fe couldn't be calculated in optB86b-vdW, so there is no formation energy."}, {"methods": ["revTPSS in VASP"], "why": "Our set-up doesn't run it."}, {"methods": ["OFR2 in VASP"], "why": "Our set-up doesn't run it."}], "notes_on_the_results": {"notes_on_several_methods": [{"methods": ["PBE+D3", "revPBE+D3", "r²SCAN+D3", "HSE06+D3"], "note": "D3's coefficients change steeply with this crystal's size, which may have given it a false cell, energy, modulus or magnetic order."}, {"methods": ["MS2", "B3LYP", "HSE06", "HSEsol", "PBE0", "r²SCANh"], "note": "Its relaxed structure has space group C2/m, to within 0.1 Å."}]}}